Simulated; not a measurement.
{"formula": "Cu5Au", "space_group": "Amm2", "property": "Mössbauer parameters", "of": {"nucleus": "197Au"}, "method": {"name": "r²SCAN", "program": "dft", "known_error": "Those of linear gold(I) were 11 to 38% too small, and those of square-planar gold(III) up to 1.9 mm/s off, most of all where the measured one is near zero."}, "notes": ["Spin–orbit coupling is left out, which can move the gradients at and beside Au. In our tests it moved some heavy elements' by next to nothing, and Bi's in Bi₂Se₃ by over half."], "caution": "The crystal's structure or ground state is in some doubt; see the notes after the results.", "values": {"sites": {"Au": {"isomer_shift_mm_per_s": null, "quadrupole_splitting_mm_per_s": -1.08, "Vzz_1e21_V_per_m2": -10.2, "asymmetry": 0.0, "Vzz_axis": "along b (towards a neighbouring Au)"}}}, "structure": {"cell": {"a": 4.24, "b": 2.662, "c": 13.414}, "sites": [["Cu", "2a", 0, 0, 0], ["Cu", "2a", 0, 0, 0.319], ["Cu", "2a", 0, 0, 0.6591], ["Cu", "2b", 0.5, 0, 0.2063], ["Cu", "2b", 0.5, 0, 0.552], ["Au", "2b", 0.5, 0, 0.8804]], "relaxed_in": "r²SCAN", "starting_structure": "a calculated one from the Alexandria database"}, "ground_state": {"method": "r²SCAN", "program": "dft", "energy_above_hull_meV_per_atom": 49, "magnetic_order": "none"}, "notes_on_the_results": {"notes": ["The parameters are for atoms at rest. Velocities are for the γ ray of 77.3 keV. The splitting has the sign of eQVzz, for the ground level's tabulated quadrupole moment Q of +547 mb (Stone, IAEA, INDC(NDS)-0833, 2021).", "At Au the isomer shift comes out as +2.35 mm/s.", "At Au, a coarser mesh of k-points changes the quadrupole splitting by 0.06 mm/s.", "By Löwdin's projections in the DFT code, Au's d orbitals hold 9.73 electrons, and dxy + dx²−y² − (dxz + dyz)/2 − dz² is +0.03, with z along the axis of Vzz. These counts move charge from anions to cations, so they compare only between sites with like neighbours, and to about 0.03 electron. A positive imbalance makes Vzz more positive, but uneven p orbitals, which aren't counted, often outweigh it.", "The isomer shift is against a source in Pt, from the density at the nucleus by a straight line that is fitted to the measured shifts of 12 sites. It misses those by nearly a fifth of their range, so the shift isn't given as a value.", "The remaining notes are on the crystal's structure and ground state.", "Another structure of this formula, one from Alexandria in space group Cmmm, lies 40 meV per atom below the crystal."]}, "run_times": {"this_property": ["r²SCAN single point with electric field gradients (6 atoms, 5,500 k-points): 2.9 min on 4 vCPUs (Intel Xeon).", "r²SCAN single point with electric field gradients on a coarser k-mesh as a check (6 atoms, 2,496 k-points): 81 s on 4 vCPUs (Intel Xeon).", "r²SCAN single point (6 atoms, 1,120 k-points): 2.3 min on 4 vCPUs (Intel Xeon).", "Together these used 26 vCPU-minutes."]}}